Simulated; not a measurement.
{"formula": "NiCuSb2", "space_group": "P-3m1", "property": "shifts of the vibrations at Γ with pressure", "method": {"name": "harmonic modes at Γ, from force constants by perturbation theory in r²SCAN, in cells with 2% less and more volume, with the shape and atoms relaxed", "program": "The DFT code, with our own scripts for the modes and their slopes", "known_error": "In our only test on a metal, Sb, the slope was nearly twice the measured one, while in 14 insulators without moments, half of 62 measured slopes, all under 10 cm⁻¹ per GPa, were met within 0.4."}, "notes": ["A Grüneisen parameter is −d ln ν/d ln V, and a slope is that times the frequency over the bulk modulus, both at zero pressure and 0 K.", "In our tests, two codes' Grüneisen parameters differed by up to 0.15 for lines above 170 cm⁻¹, and mostly by up to 0.4 for those from 90 to 150, and none under 90 was compared. For a line near 90 cm⁻¹ that pressure softens fast, they were −5.9 and −4.4.", "In our tests on 20 non-magnetic metals in r²SCAN, 1.5 times the k-points along each axis changed the highest line's Grüneisen parameter by 3% or less in 18, and by 10 and 14% in the other two.", "The k-points can move a metal's low modes far: in our tests a denser mesh raised one by half in one metal, and made a large imaginary one real in another.", "The values leave out spin–orbit coupling."], "caution": "Some of these results are doubtful; see the notes after them.", "structure": {"cell": {"a": 4.064, "c": 5.109}, "sites": [["Ni", "1a", 0, 0, 0], ["Cu", "1b", 0, 0, 0.5], ["Sb", "2d", "1/3", "2/3", 0.2255]], "relaxed_in": "r²SCAN", "starting_structure": "a measured one from the Crystallography Open Database"}, "values": {"highest_mode_slope_cm-1_per_GPa": 5.8, "highest_mode_gruneisen_parameter": 2.6, "least_gruneisen_parameter_of_modes_from_50_cm-1": 1.8, "modes": [{"frequency_cm-1": 111, "symmetry": "Eu", "allowed_in": "infrared", "gruneisen_parameter": 2.9, "slope_cm-1_per_GPa": 3.2, "kinetic_energy_and_motion": "Cu 75%, Ni 20%; stretches Cu–Sb"}, {"frequency_cm-1": 113, "symmetry": "Eg", "allowed_in": "Raman", "gruneisen_parameter": 2.7, "slope_cm-1_per_GPa": 3.0, "kinetic_energy_and_motion": "Sb 100%"}, {"frequency_cm-1": 143, "symmetry": "A1g", "allowed_in": "Raman", "gruneisen_parameter": 1.8, "slope_cm-1_per_GPa": 2.5, "kinetic_energy_and_motion": "Sb 100%"}, {"frequency_cm-1": 145, "symmetry": "A2u", "allowed_in": "infrared", "gruneisen_parameter": 1.9, "slope_cm-1_per_GPa": 2.7, "kinetic_energy_and_motion": "Cu 45%, Sb 33%, Ni 22%; stretches Cu–Sb"}, {"frequency_cm-1": 202, "symmetry": "Eu", "allowed_in": "infrared", "gruneisen_parameter": 1.82, "slope_cm-1_per_GPa": 3.6, "kinetic_energy_and_motion": "Ni 64%, Sb 28%; stretches Ni–Sb"}, {"frequency_cm-1": 226, "symmetry": "A2u", "allowed_in": "infrared", "gruneisen_parameter": 2.6, "slope_cm-1_per_GPa": 5.8, "kinetic_energy_and_motion": "Ni 62%, Cu 37%"}], "bulk_modulus_GPa": 101, "percent_change_of_axes_for_1_percent_of_volume": {"a": 0.3, "c": 0.39}}, "ground_state": {"method": "r²SCAN", "program": "dft", "energy_above_hull_meV_per_atom": 14, "magnetic_order": "none"}, "notes_on_the_results": {"notes": ["If it's really a metal, free electrons largely hide the infrared lines.", "A separate calculation of its harmonic spectrum, by frozen waves, found no imaginary mode at its own wavevectors."]}, "run_times": {"this_property": ["r²SCAN relaxation in a fixed cell, 5 runs (4 atoms, 3,328 k-points): from 8 s (1 step) to 21 s (3 steps) on 16 vCPUs (AMD EPYC), summing to 63 s.", "r²SCAN DFPT Γ-point phonons with their ground state, 3 runs (4 atoms, 3,328 k-points): 5.8 to 6.3 min each on 16 vCPUs (AMD EPYC), summing to 18 min.", "Together these used 5.1 vCPU-hours."]}}